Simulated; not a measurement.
{"formula": "Sr2GeSe4", "space_group": "P2_1", "property": "infrared spectrum", "method": {"name": "r²SCAN+rVV10, from the harmonic vibrations at Γ and the Born charges, with the response to a field in r²SCAN", "program": "dft", "known_error": "In our tests of r²SCAN on 200 measured infrared and Raman lines of 41 crystals, half of the frequencies were within 1.6% and nine in ten within 7%, soft ones worst, but no intensity was compared with a measurement."}, "notes": ["By symmetry, the optical modes are 20A + 19B, seen in both Raman and infrared spectra.", "Only a few kinds of bond are examined in naming a mode's motion, so it may also stretch others.", "The lines are at their harmonic, transverse frequencies. Stability away from Γ wasn't calculated. Intensities are areas, averaged over directions and for a mole of the formula as it's written. A relative one has the largest as 100. Brackets give the direction of the field that is absorbed. Only the main shares of the kinetic energy are given.", "The remaining notes are on the crystal's structure and ground state.", "The gap in r²SCAN+rVV10 is typically 20 to 30% too narrow, by our tests."], "values": {"infrared_active_lines": 39, "strongest_line_cm-1": 280, "its_intensity_km_per_mol": 206, "total_intensity_km_per_mol": 1248, "highest_polar_longitudinal_frequency_cm-1": 308, "lines": [{"frequency_cm-1": 55, "symmetry": "A (∥ b)", "relative_intensity": 13, "raman_active": true, "kinetic_energy": "Se 62%, Sr 35%"}, {"frequency_cm-1": 58, "symmetry": "A (∥ b)", "relative_intensity": 6, "raman_active": true, "kinetic_energy": "Se 76%, Sr 18%", "motion": "turns GeSe₄ groups"}, {"frequency_cm-1": 59, "symmetry": "B (⊥ b)", "relative_intensity": 3, "raman_active": true, "kinetic_energy": "Se 72%, Sr 19%"}, {"frequency_cm-1": 63, "symmetry": "A (∥ b)", "relative_intensity": 4, "raman_active": true, "kinetic_energy": "Se 65%, Sr 29%"}, {"frequency_cm-1": 65, "symmetry": "B (⊥ b)", "relative_intensity": 0, "raman_active": true, "kinetic_energy": "Sr 67%, Se 32%"}, {"frequency_cm-1": 66, "symmetry": "B (⊥ b)", "relative_intensity": 0, "raman_active": true, "kinetic_energy": "Se 69%, Ge 20%"}, {"frequency_cm-1": 74, "symmetry": "A (∥ b)", "relative_intensity": 7, "raman_active": true, "kinetic_energy": "Se 56%, Sr 26%, Ge 18%", "motion": "shifts GeSe₄ groups"}, {"frequency_cm-1": 76, "symmetry": "B (⊥ b)", "relative_intensity": 7, "raman_active": true, "kinetic_energy": "Se 61%, Sr 36%"}, {"frequency_cm-1": 76, "symmetry": "A (∥ b)", "relative_intensity": 1, "raman_active": true, "kinetic_energy": "Sr 46%, Se 44%"}, {"frequency_cm-1": 85, "symmetry": "A (∥ b)", "relative_intensity": 0, "raman_active": true, "kinetic_energy": "Sr 67%, Se 26%"}, {"frequency_cm-1": 93, "symmetry": "A (∥ b)", "relative_intensity": 1, "raman_active": true, "kinetic_energy": "Sr 62%, Se 34%"}, {"frequency_cm-1": 94, "symmetry": "B (⊥ b)", "relative_intensity": 4, "raman_active": true, "kinetic_energy": "Se 57%, Sr 40%"}, {"frequency_cm-1": 96, "symmetry": "B (⊥ b)", "relative_intensity": 10, "raman_active": true, "kinetic_energy": "Se 87%", "motion": "turns GeSe₄ groups"}, {"frequency_cm-1": 96, "symmetry": "A (∥ b)", "relative_intensity": 0, "raman_active": true, "kinetic_energy": "Se 75%"}, {"frequency_cm-1": 101, "symmetry": "B (⊥ b)", "relative_intensity": 1, "raman_active": true, "kinetic_energy": "Sr 80%, Se 18%"}, {"frequency_cm-1": 105, "symmetry": "A (∥ b)", "relative_intensity": 4, "raman_active": true, "kinetic_energy": "Sr 52%, Se 38%"}, {"frequency_cm-1": 107, "symmetry": "A (∥ b)", "relative_intensity": 0, "raman_active": true, "kinetic_energy": "Se 65%, Sr 25%", "motion": "bends GeSe₄ groups"}, {"frequency_cm-1": 110, "symmetry": "A (∥ b)", "relative_intensity": 2, "raman_active": true, "kinetic_energy": "Se 83%, Sr 16%", "motion": "bends GeSe₄ groups"}, {"frequency_cm-1": 112, "symmetry": "B (⊥ b)", "relative_intensity": 31, "raman_active": true, "kinetic_energy": "Se 47%, Sr 37%, Ge 15%"}, {"frequency_cm-1": 116, "symmetry": "B (⊥ b)", "relative_intensity": 54, "raman_active": true, "kinetic_energy": "Sr 46%, Se 44%"}, {"frequency_cm-1": 119, "symmetry": "B (⊥ b)", "relative_intensity": 5, "raman_active": true, "kinetic_energy": "Se 71%, Sr 20%", "motion": "bends GeSe₄ groups"}, {"frequency_cm-1": 121, "symmetry": "A (∥ b)", "relative_intensity": 11, "raman_active": true, "kinetic_energy": "Sr 64%, Se 33%"}, {"frequency_cm-1": 131, "symmetry": "B (⊥ b)", "relative_intensity": 57, "raman_active": true, "kinetic_energy": "Sr 54%, Se 43%"}, {"frequency_cm-1": 132, "symmetry": "B (⊥ b)", "relative_intensity": 36, "raman_active": true, "kinetic_energy": "Se 63%, Sr 35%"}, {"frequency_cm-1": 133, "symmetry": "A (∥ b)", "relative_intensity": 0, "raman_active": true, "kinetic_energy": "Se 50%, Sr 45%"}, {"frequency_cm-1": 136, "symmetry": "A (∥ b)", "relative_intensity": 54, "raman_active": true, "kinetic_energy": "Se 73%, Sr 25%"}, {"frequency_cm-1": 138, "symmetry": "B (⊥ b)", "relative_intensity": 1, "raman_active": true, "kinetic_energy": "Se 78%, Sr 22%", "motion": "bends GeSe₄ groups"}, {"frequency_cm-1": 154, "symmetry": "A (∥ b)", "relative_intensity": 0, "raman_active": true, "kinetic_energy": "Se 85%", "motion": "bends GeSe₄ groups"}, {"frequency_cm-1": 155, "symmetry": "B (⊥ b)", "relative_intensity": 16, "raman_active": true, "kinetic_energy": "Se 70%, Sr 25%", "motion": "bends GeSe₄ groups"}, {"frequency_cm-1": 170, "symmetry": "A (∥ b)", "relative_intensity": 0, "raman_active": true, "kinetic_energy": "Se 67%, Sr 30%", "motion": "bends GeSe₄ groups"}, {"frequency_cm-1": 171, "symmetry": "B (⊥ b)", "relative_intensity": 15, "raman_active": true, "kinetic_energy": "Se 67%, Sr 30%", "motion": "bends GeSe₄ groups"}, {"frequency_cm-1": 217, "symmetry": "A (∥ b)", "relative_intensity": 0, "raman_active": true, "kinetic_energy": "Se 99%", "motion": "stretches Ge–Se symmetrically"}, {"frequency_cm-1": 218, "symmetry": "B (⊥ b)", "relative_intensity": 14, "raman_active": true, "kinetic_energy": "Se 98%", "motion": "stretches Ge–Se symmetrically"}, {"frequency_cm-1": 274, "symmetry": "A (∥ b)", "relative_intensity": 57, "raman_active": true, "kinetic_energy": "Ge 60%, Se 40%", "motion": "stretches Ge–Se antisymmetrically"}, {"frequency_cm-1": 276, "symmetry": "B (⊥ b)", "relative_intensity": 25, "raman_active": true, "kinetic_energy": "Ge 60%, Se 39%", "motion": "stretches Ge–Se antisymmetrically"}, {"frequency_cm-1": 279, "symmetry": "A (∥ b)", "relative_intensity": 4, "raman_active": true, "kinetic_energy": "Ge 60%, Se 39%", "motion": "stretches Ge–Se antisymmetrically"}, {"frequency_cm-1": 280, "symmetry": "B (⊥ b)", "relative_intensity": 100, "raman_active": true, "kinetic_energy": "Ge 63%, Se 36%", "motion": "stretches Ge–Se antisymmetrically"}, {"frequency_cm-1": 294, "symmetry": "A (∥ b)", "relative_intensity": 7, "raman_active": true, "kinetic_energy": "Ge 63%, Se 35%", "motion": "stretches Ge–Se antisymmetrically"}, {"frequency_cm-1": 296, "symmetry": "B (⊥ b)", "relative_intensity": 52, "raman_active": true, "kinetic_energy": "Ge 61%, Se 37%", "motion": "stretches Ge–Se antisymmetrically"}]}, "structure": {"cell": {"a": 6.966, "b": 7.119, "c": 8.424, "beta": 107.99}, "sites": [["Sr", "2a", 0.2237, 0, 0.0549], ["Sr", "2a", 0.2555, 0.0113, 0.5646], ["Ge", "2a", 0.2275, 0.4688, 0.8034], ["Se", "2a", 0.0204, 0.7307, 0.2648], ["Se", "2a", 0.0243, 0.739, 0.7488], ["Se", "2a", 0.4112, 0.4251, 0.0855], ["Se", "2a", 0.4198, 0.4398, 0.6189]], "relaxed_in": "r²SCAN+rVV10", "starting_structure": "a calculated one from the Open Quantum Materials Database"}, "ground_state": {"method": "r²SCAN+rVV10", "program": "dft", "energy_above_hull_meV_per_atom": 7, "magnetic_order": "none"}, "notes_on_the_results": {"notes": ["The Born charges, as means over directions and each element's atoms, are 2.55 for Sr, 2.40 for Ge and −1.88 for Se. A line's dipole needn't follow from the mean Born charges, since their principal values run from 1.96 to 3.23 for Sr and from −3.14 to −1.27 for Se.", "The remaining notes are on the crystal's structure and ground state.", "The crystal lies 7 meV per atom above another structure of this formula, a measured one (COD 1536638) in space group Ama2."]}, "run_times": {"this_property": ["r²SCAN+rVV10 finite-difference Γ-point phonons with their ground state (14 atoms, 40 k-points): 5.2 min on 16 vCPUs (Intel Xeon).", "r²SCAN DFPT permittivity and Born charges with their ground state (14 atoms, 40 k-points, further k-points of its own for the field's response): 54 s on 16 vCPUs (AMD EPYC).", "Together these used 97 vCPU-minutes."]}}